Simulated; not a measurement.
{"material": "amorphous As₂₃Ge₅Se₇₂", "family": "selector and phase-change alloys", "design": {"base": "Se", "second": "As", "second_percent": 23, "third": "Ge", "third_percent": 5, "fourth": null, "fourth_percent": 0}, "nominal_atomic_percent": {"As": 23.0, "Ge": 5.0, "Se": 72.0}, "method": "One cell of this glass, which learned potentials quenched from the melt and DFT then relaxed. One cell's values scatter about the glass's. The melts were cooled under a load, which was chosen to bring six trial glasses near their measured densities. So fast a quench leaves more disorder than a real glass has, and the composition may really crystallise or unmix. VASP then calculated the cells in r²SCAN+rVV10 at one k-point, without spin. A cell counts as relaxed if no force is over 0.15 eV/Å. A learned potential proposes how the ions follow a strain or a field, and directions in which it slides are pinned. That can leave one cell's modulus a fifth too high. The moduli are Voigt's averages, an upper bound. Neighbours are counted within 0.4 Å of the sum of their covalent radii but not across four-membered rings, and their means are over the atoms. The mean bond length averages each kind of bond's median. The formation energy is from the elements' crystals and molecules, whose runs had their own cutoff and k-meshes, with no correction. The electrons' responses are plain r²SCAN's. The spectrum is of independent electrons on a finer mesh, with the empty bands raised by HSE06's shift. Tauc's line is fitted where α is 100,000 to 400,000 per cm. The index is at 1550 nm, from that spectrum alone. The index leaves out the defects' absorption, below the Tauc gap or under 0.25 eV in r²SCAN. A nearly gapless cell's index can be a fifth from the others'.", "check_against_measurements": {"summary": "Against measurements on chalcogenide films and glasses, this method's mean error, and its root-mean-square error in a change, were: density 3% low and 4% (32 cases, and 1 with no value); Young's modulus 14% low and 20% (32 cases); index 7% high and 11% (18 cases); dielectric constant κ 4% high and 24% (8 cases, and 2 with no value); Tauc gap 22% low and 29% (27 cases). Over amorphous materials of all sorts, they were 1% high and 2% for 50 bond lengths, and 1% high and 13% for 53 coordination numbers. Between like materials the Tauc gap did no better than predicting no change. There were too few cases to judge dielectric constant κ. No formation energy or thermal conductivity was compared.", "properties": {"density": {"bar": "met", "least_change_taken_as_resolved": "10%"}, "Young's modulus": {"bar": "missed, with an error in a change of 20%, against a bar of 13% and 44% for predicting no change", "least_change_taken_as_resolved": "22%"}, "refractive index": {"bar": "missed, with an error in a change of 11%, against a bar of 3.5% and 22% for predicting no change", "least_change_taken_as_resolved": "13%"}, "mean bond length": {"bar": "missed, with an error in a change of 2.7% among films, against a bar of 2% and 22% for predicting no change", "least_change_taken_as_resolved": "4%"}, "mean coordination number": {"bar": "missed, with an error in a change of 13% (15% among films), against a bar of 10% and 69% for predicting no change", "least_change_taken_as_resolved": "17%"}}, "failed": {"Tauc gap, between like materials": "an error in a change of 29%, against a bar of 9% and 24% for predicting no change"}}, "atoms_in_the_cell": {"As": 24, "Ge": 5, "Se": 74}, "density_g_per_cm3": 4.368, "youngs_modulus_gpa": 15.757, "mean_coordination": 2.35, "mean_bond_length_angstrom": 2.403, "formation_energy_ev_per_atom": -0.03, "static_dielectric_constant": 10.656, "refractive_index": 2.747, "tauc_gap_ev": 1.596, "bulk_modulus_gpa": 11.395, "shear_modulus_gpa": 6.206, "electronic_dielectric_constant": 7.401, "hse06_gap_between_levels_at_gamma_ev": 1.515, "failures": [], "structure_from_the_learned_potential": {"cubic_cell_side_angstrom": 14.489, "positions_angstrom": {"As": [[11.846, 10.145, 9.813], [8.1, 1.013, 9.832], [3.212, 6.045, 13.311], [0.887, 11.824, 4.835], [6.378, 1.693, 0.285], [7.412, 5.373, 7.38], [6.481, 6.202, 0.589], [7.485, 9.701, 0.856], [5.389, 6.036, 10.707], [9.139, 6.592, 12.754], [1.875, 4.026, 2.428], [4.662, 10.461, 3.296], [11.413, 1.744, 2.017], [14.064, 9.669, 11.745], [1.935, 1.499, 10.771], [4.485, 9.355, 10.517], [5.509, 8.198, 5.855], [5.998, 1.962, 6.863], [12.16, 0.46, 5.448], [14.084, 3.438, 7.904], [1.753, 5.481, 9.115], [8.065, 2.14, 3.427], [7.455, 11.078, 6.36], [14.201, 0.21, 13.733]], "Ge": [[10.831, 13.376, 11.066], [0.61, 8.843, 2.403], [0.783, 14.471, 7.283], [14.481, 7.397, 13.806], [4.688, 2.089, 3.335]], "Se": [[6.246, 11.517, 1.786], [7.887, 8.197, 11.371], [1.116, 6.698, 7.085], [1.244, 11.019, 1.645], [8.49, 13.279, 10.63], [2.075, 9.8, 5.477], [7.39, 5.006, 13.183], [0.098, 0.553, 9.491], [6.23, 0.038, 13.047], [10.994, 6.396, 5.067], [5.241, 11.436, 5.443], [13.103, 3.211, 1.119], [13.255, 8.992, 8.227], [3.104, 14.128, 6.897], [0.126, 8.707, 4.716], [2.726, 10.934, 9.856], [3.632, 4.532, 11.488], [9.7, 10.911, 3.176], [4.605, 12.447, 10.285], [14.039, 4.286, 3.015], [0.617, 8.839, 9.726], [12.753, 7.684, 12.191], [7.858, 8.744, 5.975], [13.531, 11.85, 1.471], [11.74, 1.059, 11.14], [2.34, 3.482, 8.045], [6.314, 4.324, 9.3], [12.057, 12.462, 9.22], [13.847, 13.9, 2.597], [11.262, 1.06, 7.607], [9.713, 10.084, 8.742], [14.366, 1.434, 5.587], [4.452, 4.868, 0.534], [11.784, 10.07, 3.929], [5.557, 8.249, 3.437], [8.087, 3.19, 6.633], [5.832, 8.32, 14.098], [6.947, 0.025, 7.922], [6.021, 0.662, 4.762], [9.129, 6.308, 3.606], [1.56, 8.979, 12.983], [13.219, 8.073, 1.216], [11.123, 8.659, 5.698], [14.335, 12.322, 6.949], [11.326, 2.429, 4.309], [6.151, 1.563, 11.259], [10.193, 5.324, 11.012], [13.995, 5.229, 6.217], [11.328, 12.251, 13.114], [10.478, 2.044, 12.936], [8.022, 0.497, 1.617], [1.075, 0.317, 1.28], [4.398, 7.501, 8.98], [9.008, 12.309, 4.908], [0.504, 2.16, 12.585], [2.754, 2.88, 4.42], [9.834, 10.459, 12.67], [8.885, 7.967, 9.243], [2.577, 7.662, 1.86], [10.174, 5.572, 1.653], [6.075, 10.727, 9.37], [7.8, 11.26, 13.547], [11.503, 3.37, 7.712], [0.988, 5.233, 13.832], [14.031, 4.847, 9.847], [2.807, 14.044, 11.967], [2.547, 6.037, 3.562], [2.633, 13.482, 4.677], [4.342, 0.885, 1.336], [6.346, 3.75, 2.931], [9.473, 3.285, 1.447], [11.417, 4.154, 12.651], [0.8, 12.954, 12.508], [5.646, 5.779, 5.801]]}}, "structure_relaxed_by_dft": {"cubic_cell_side_angstrom": 14.491, "positions_angstrom": {"As": [[11.969, 10.361, 9.662], [8.092, 1.101, 9.801], [3.17, 6.098, 13.31], [0.911, 11.859, 4.758], [6.389, 1.673, 0.302], [7.398, 5.471, 7.458], [6.391, 6.298, 0.507], [7.395, 9.673, 0.528], [5.263, 6.186, 10.632], [9.083, 6.447, 12.484], [1.909, 4.084, 2.537], [4.737, 10.351, 3.12], [11.536, 1.823, 2.061], [14.176, 9.797, 11.601], [2.303, 1.131, 10.859], [4.418, 9.4, 10.411], [5.401, 8.212, 5.822], [5.9, 2.088, 6.875], [12.229, 0.517, 5.546], [13.723, 3.54, 8.142], [1.361, 5.573, 9.453], [8.12, 2.171, 3.404], [7.284, 11.207, 6.356], [14.252, 0.558, 13.805]], "Ge": [[10.843, 13.425, 10.956], [0.661, 8.87, 2.445], [0.915, 14.442, 7.372], [14.477, 7.521, 13.769], [4.739, 2.13, 3.344]], "Se": [[6.27, 11.491, 1.602], [8.038, 7.896, 10.791], [1.229, 6.557, 7.178], [1.272, 11.044, 1.628], [8.473, 13.368, 10.596], [2.155, 9.848, 5.422], [7.244, 5.052, 13.098], [0.562, 14.355, 9.726], [6.121, 0.076, 12.995], [11.125, 6.035, 5.112], [5.143, 11.432, 5.279], [13.133, 3.432, 1.192], [13.343, 9.136, 8.107], [3.188, 14.108, 6.767], [0.181, 8.725, 4.758], [2.613, 10.978, 9.927], [3.627, 4.597, 11.49], [9.558, 10.429, 3.216], [4.62, 12.33, 10.578], [14.083, 4.315, 3.181], [0.694, 8.867, 9.586], [12.759, 7.89, 12.165], [7.626, 8.828, 6.537], [13.578, 11.942, 1.467], [11.941, 0.997, 11.229], [1.955, 3.413, 8.686], [6.281, 4.417, 9.352], [12.002, 12.694, 9.0], [13.909, 13.975, 2.617], [11.097, 1.124, 7.611], [9.91, 9.958, 8.538], [14.409, 1.535, 5.86], [4.406, 4.912, 0.526], [11.67, 9.756, 4.059], [5.902, 8.276, 3.435], [8.022, 3.258, 6.723], [5.647, 8.337, 13.932], [6.755, 0.14, 8.02], [6.104, 0.753, 4.799], [9.122, 5.96, 3.81], [1.612, 9.02, 12.888], [13.265, 8.124, 1.24], [11.096, 8.275, 5.801], [14.389, 12.352, 6.888], [11.402, 2.488, 4.37], [6.214, 1.713, 11.329], [9.948, 4.833, 10.918], [14.087, 5.146, 6.246], [11.262, 12.087, 12.886], [10.71, 1.974, 13.051], [7.97, 0.434, 1.689], [1.121, 0.534, 1.368], [4.161, 7.516, 8.874], [8.948, 12.037, 4.774], [0.867, 2.243, 12.48], [2.852, 2.933, 4.494], [9.697, 10.382, 12.319], [9.89, 7.739, 9.297], [2.653, 7.711, 1.894], [10.005, 5.552, 1.697], [5.955, 10.805, 9.213], [7.674, 11.192, 13.175], [11.186, 3.465, 7.679], [0.939, 5.334, 13.828], [13.46, 5.296, 9.746], [2.829, 13.804, 12.505], [2.677, 6.114, 3.614], [2.576, 13.611, 4.555], [4.337, 0.909, 1.349], [6.39, 3.774, 2.847], [9.526, 3.237, 1.393], [11.493, 4.094, 12.537], [0.641, 13.043, 12.803], [5.703, 5.801, 5.809]]}}, "run_times": ["melt and quench on a learned NEP in LAMMPS, and an anneal on PET-MAD-S 1.6, 6 runs (97 to 103 atoms): 1,225 to 1,525 s each on 4 vCPUs (AMD EPYC).", "r²SCAN+rVV10 relaxation in VASP, 6 runs (97 to 103 atoms): 519 to 1,767 s each on 16 vCPUs (AMD EPYC, Intel Xeon).", "r²SCAN response to a field in VASP, 4 runs (97 to 103 atoms): 1,014 to 1,969 s each on 16 vCPUs (AMD EPYC, Intel Xeon).", "r²SCAN+rVV10 force constants in VASP, 4 runs (97 to 103 atoms): 503 to 832 s each on 16 vCPUs (AMD EPYC, Intel Xeon).", "r²SCAN+rVV10 elastic constants in VASP, 6 runs (97 to 103 atoms): 791 to 1,409 s each on 16 vCPUs (AMD EPYC, Intel Xeon).", "HSE06 levels in VASP, 4 runs (97 to 103 atoms): 162 to 246 s each on 16 vCPUs (AMD EPYC, Intel Xeon).", "r²SCAN optical spectrum in VASP, 4 runs (97 to 103 atoms): 419 to 653 s each on 16 vCPUs (AMD EPYC, Intel Xeon)."]}